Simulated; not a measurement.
{"formula": "Sc5Sn3", "space_group": "P6_3/mcm", "property": "relaxed structure and ground state", "method": {"name": "PBE+D3", "program": "dft", "in_general": "The crystal is relaxed with density functional theory in a plane-wave PAW code, using PBE+D3, with spin. That is PBE, a GGA functional, with the D3(BJ) correction for dispersion forces. DFT starts from a learned potential's guess (PET-MAD or PET-OMat) where that lies near the starting structure, and from the starting structure too where the guess goes far. A few collinear magnetic orders are tried wherever a moment survives, and the relaxation keeps the starting symmetry unless such an order lowers it. All this is at 0 K, for perfectly ordered crystals, without zero-point energy, spin–orbit coupling or a Hubbard U."}, "values": {"volume_Å3_per_atom": 22.64, "density_g_per_cm3": 5.33, "formation_energy_eV_per_atom": -0.737, "band_gap_eV": 0.0, "magnetic_order": "none"}, "structure": {"cell": {"a": 8.355, "c": 5.992}, "sites": [["Sc", "4d", "1/3", "2/3", 0], ["Sc", "6g", 0.235, 0, 0.25], ["Sn", "6g", 0.6049, 0, 0.25]], "relaxed_in": "PBE+D3", "starting_structure": "a measured one from the Crystallography Open Database", "before_relaxation": {"space_group": "P6_3/mcm", "cell": {"a": 8.35, "c": 6.055}, "sites": [["Sc", "4d", "1/3", "2/3", 0], ["Sc", "6g", 0.2376, 0, 0.25], ["Sn", "6g", 0.6049, 0, 0.25]]}}, "measured": ["Measured at an unlisted temperature: a = 8.350 Å and c = 6.055 Å (Derkach et al., Zeitschrift für Kristallographie - New Crystal Structures 212, 290, 1997; COD 8104090). The relaxed volume is 0.9% smaller. In the measured cell, the relaxed fractional coordinates put every atom within 0.03 Å of its measured place."], "notes_on_the_results": {"notes": ["Relaxed Sc₅Sn₃: space group P6_3/mcm, 16 atoms in the primitive cell, 22.64 Å³ per atom, 5.33 g/cm³", "Neighbours: Sc1 has 6 Sn at 2.97 Å and 8 Sc (2 at 3.00 and 6 at 3.60 Å). Sc2 has 5 Sn (2 at 2.88, 1 at 3.09 and 2 at 3.28 Å) and 10 Sc (2 at 3.40, 4 at 3.58 and 4 at 3.60 Å). Sn has 9 Sc at 2.88 to 3.28 Å and 2 Sn at 3.47 Å.", "Formation energy: −0.737 eV per atom, from hcp Sc (space group P6_3/mmc) and white Sn (space group I4_1/amd; PBE+D3 puts this form 49 meV per atom lower than grey Sn).", "Magnetism: no moments. No lower state came from starting with parallel or opposed spins.", "Band gap (PBE+D3): none, so it is a metal. The density of states at the Fermi level, averaged over about 0.1 eV, is 0.66 per eV per atom."]}, "run_times": {"this_calculation": ["PBE+D3 single point, 10 runs (16 atoms): from 11 s (150 k-points, light settings) to 34 s (150 k-points, spin-polarised, light settings) on 4 vCPUs (Intel Xeon), summing to 3.7 min.", "PBE+D3 single point, 2 runs (32 atoms, spin-polarised, light settings): 21 s (75 k-points) and 36 s (108 k-points) on 16 vCPUs (AMD EPYC).", "PBE+D3 relaxation (16 atoms, 150 k-points, 5 steps): 5 s on 16 vCPUs (AMD EPYC).", "PBE+D3 single point with band energies (16 atoms, 175 k-points, bands at 78 k-points): 11 s on 16 vCPUs (AMD EPYC).", "s-dftd3, D3 dispersion energies at several volumes (16 atoms): 1 s on 4 vCPUs (AMD EPYC).", "Together these used 34 vCPU-minutes."]}}